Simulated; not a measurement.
{"series": "Al(CH3CH(CH2)CH3)2(Cp)* (CH3CH(CH2)CH3 is isobutyl, C4H9) (Cp is cyclopentadienyl, C5H5), on the clean faces of conductors", "what_changes": "the face", "about": "These values are gathered from the members' own records, and the series may have further members that aren't given here. A pair of members is compared in the methods that have both. The methods disagree on it if two put it in opposite orders, each by more than any stated margin, and it's otherwise too close to tell if one is within that margin. Signs are counted likewise. A percentage is null where the mean size is within the margin. Agreement between methods doesn't show that they're right.", "quantities": [{"quantity": "the energy of Al(CH3CH(CH2)CH3)2Cp(g) → Al(CH3CH(CH2)CH3)2(Cp)*, in eV", "methods_and_checks": ["Plane-wave PAW DFT. rev-vdW-DF2 made the structures and vibrations, from starts that learned potentials proposed, and r²SCAN+rVV10, optB88-vdW and RPBE are single points on those structures. optB88-vdW is close kin to rev-vdW-DF2, so their agreement shows little, and RPBE has no dispersion, so it binds large fragments too weakly. A star marks what is adsorbed. Each fragment is alone in its cell on a clean face, where a film that grows is crowded and rough. Energies are electronic, with no zero-point energy unless they say so. Against 9 binding energies of H, O and small molecules on Ru, Rh and Ir, derived from measurements, the mean absolute error was 0.33 eV (29% of the mean size) in rev-vdW-DF2, 0.49 (43%) in r²SCAN+rVV10, 0.33 (29%) in optB88-vdW and 0.29 (25%) in RPBE. In rev-vdW-DF2, all of them were too strong. RPBE's error is mostly that of NH₃ and two alkanes, which it binds too weakly or not at all. In rev-vdW-DF2, 7 differences between them of over 0.2 eV (0.61 on average) were 25% off, and 100% had the right sign. So rev-vdW-DF2 missed our pass mark (0.2 eV and 25%, with differences under 50% off and 85% right in sign). Trends between faces are barely tested. No measured case had a halogen, a precursor or a large ligand, or was on Mo or a compound. In all 26 whole reactions that were checked against tabulated enthalpies (of metal halides, carbonyls and RuO₄), all four methods put the way from the gaseous precursor to the film too far uphill, by a mean 1.6 to 1.9 eV a molecule (47% to 57% of the mean size). Their spread doesn't show this error, and how it's shared among the steps is unknown."], "members": [{"member": "Al₃Sc(111)", "rev-vdW-DF2": -1.58, "r²SCAN+rVV10": -1.59, "optB88-vdW": -1.68, "RPBE": 0.41}, {"member": "Al₃Ta(110)", "note": "In DFT 4 of its 5 starts didn't stay whole, and the lowest of those became Al(CH3CH(CH2)CH3)(Cp)* + CH3CH(CH2)CH3*, so this minimum may be a high and short-lived one, whose energy is no guide to how strongly the face binds it.", "rev-vdW-DF2": -1.1, "r²SCAN+rVV10": -1.14, "optB88-vdW": -1.14, "RPBE": 0.8}, {"member": "Al₃Ti(110)", "rev-vdW-DF2": -0.87, "r²SCAN+rVV10": -0.84, "optB88-vdW": -1.0, "RPBE": 0.34}, {"member": "CoAl(110)", "note": "It had the program's warning on its electronic state: unconfirmed nonmagnetic state. It has a ring that lies on the slab, and holds its Al by only one carbon, so it's well on the way to splitting.", "rev-vdW-DF2": -3.17, "r²SCAN+rVV10": -3.75, "optB88-vdW": -2.9, "RPBE": -0.48}, {"member": "D0₂₃-ZrAl₃(110)", "note": "In DFT 1 of its 4 starts didn't stay whole, and the lowest of those became Al(CH3CH(CH2)CH3)* + CH3CH(CH2)CH3* + (Cp)*, so this minimum may be a high and short-lived one, whose energy is no guide to how strongly the face binds it.", "rev-vdW-DF2": -1.37, "r²SCAN+rVV10": -1.34, "optB88-vdW": -1.41, "RPBE": 0.57}, {"member": "IrAl(110)", "note": "It has a ring that lies on the slab, and holds its Al by only one carbon, so it's well on the way to splitting.", "rev-vdW-DF2": -3.28, "r²SCAN+rVV10": -3.9, "optB88-vdW": -3.0, "RPBE": -0.76}, {"member": "NiAl(100)", "note": "It is 0.34 eV higher in rev-vdW-DF2 in the lowest pose found with no bond past the usual limit. It has a ring that lies on the slab, and holds its Al by only one carbon, so it's well on the way to splitting.", "rev-vdW-DF2": -2.94, "r²SCAN+rVV10": -3.04, "optB88-vdW": -3.08, "RPBE": -0.83}, {"member": "NiAl(110)", "note": "In DFT 3 of its 4 starts didn't stay whole, and the lowest of those became Al(CH3CH(CH2)CH3)2* + (Cp)*, so this minimum may be a high and short-lived one, whose energy is no guide to how strongly the face binds it.", "rev-vdW-DF2": -1.14, "r²SCAN+rVV10": -1.3, "optB88-vdW": -1.21, "RPBE": 0.88}, {"member": "Ni₂Al₃(10-11)", "note": "It has a ring that lies on the slab, and holds its Al by only one carbon, so it's well on the way to splitting.", "rev-vdW-DF2": -2.06, "r²SCAN+rVV10": -2.16, "optB88-vdW": -2.16, "RPBE": -0.12}, {"member": "RhAl(110)", "note": "It has a ring that lies on the slab, and holds its Al by only one carbon, so it's well on the way to splitting. In DFT 2 of its 4 starts didn't stay whole, and the lowest of those became Al(CH3CH(CH2)CH3)2* + (Cp)*, so this minimum may be a high and short-lived one, whose energy is no guide to how strongly the face binds it.", "rev-vdW-DF2": -2.57, "r²SCAN+rVV10": -2.95, "optB88-vdW": -2.47, "RPBE": -0.08}, {"member": "RuAl(100)", "note": "It has a ring that lies on the slab, and holds its Al by only one carbon, so it's well on the way to splitting.", "rev-vdW-DF2": -1.84, "r²SCAN+rVV10": -1.78, "optB88-vdW": -1.93, "RPBE": 0.12}, {"member": "RuAl(110)", "note": "It has a ring that lies on the slab, and holds its Al by only one carbon, so it's well on the way to splitting.", "rev-vdW-DF2": -3.45, "r²SCAN+rVV10": -3.86, "optB88-vdW": -3.24, "RPBE": -0.63}, {"member": "γ-TiAl(110)", "note": "In DFT 1 of its 4 starts didn't stay whole, and the lowest of those became Al(CH3CH(CH2)CH3)2* + (Cp)*, so this minimum may be a high and short-lived one, whose energy is no guide to how strongly the face binds it.", "rev-vdW-DF2": -0.89, "r²SCAN+rVV10": -0.96, "optB88-vdW": -0.96, "RPBE": 0.84}, {"member": "η₂-CuAl(001)", "note": "It has a ring that lies on the slab, and holds its Al by only one carbon, so it's well on the way to splitting.", "rev-vdW-DF2": -1.76, "r²SCAN+rVV10": -1.81, "optB88-vdW": -1.94, "RPBE": 0.46}, {"member": "θ-CuAl₂(001)", "rev-vdW-DF2": -1.26, "r²SCAN+rVV10": -1.29, "optB88-vdW": -1.42, "RPBE": 0.5}, {"member": "θ-CuAl₂(101)", "rev-vdW-DF2": -1.44, "r²SCAN+rVV10": -1.61, "optB88-vdW": -1.57, "RPBE": 0.26}], "agreement": {"margin": 0.05, "all methods but RPBE": {"on_each_member's_sign": {"agree": 16, "disagree": 0}, "on_each_pair's_order": {"agree": 110, "disagree": 2, "too_close_to_tell": 8}}, "all methods": {"on_each_member's_sign": {"agree": 6, "disagree": 10}, "on_each_pair's_order": {"agree": 97, "disagree": 15, "too_close_to_tell": 8}}, "r²SCAN+rVV10 against rev-vdW-DF2": {"on_each_member's_sign": {"agree": 16, "disagree": 0}, "on_each_pair's_order": {"agree": 112, "disagree": 0, "too_close_to_tell": 8}, "mean_difference": -0.163, "mean_absolute_difference_as_percent_of_the_mean_size": 9.2, "mean_absolute_difference_in_changes_between_members_as_percent_of_their_mean_size": 22.9}, "optB88-vdW against rev-vdW-DF2": {"on_each_member's_sign": {"agree": 16, "disagree": 0}, "on_each_pair's_order": {"agree": 114, "disagree": 2, "too_close_to_tell": 4}, "mean_difference": -0.0244, "mean_absolute_difference_as_percent_of_the_mean_size": 6.9, "mean_absolute_difference_in_changes_between_members_as_percent_of_their_mean_size": 15.8}, "RPBE against rev-vdW-DF2": {"on_each_member's_sign": {"agree": 6, "disagree": 10}, "on_each_pair's_order": {"agree": 100, "disagree": 13, "too_close_to_tell": 7}, "mean_difference": 2.06, "mean_absolute_difference_as_percent_of_the_mean_size": 107.4, "mean_absolute_difference_in_changes_between_members_as_percent_of_their_mean_size": 45.3}}}]}